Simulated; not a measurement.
{"formula": "Mg3NbPd4", "space_group": "P4/mmm", "property": "electric field gradients and quadrupole couplings", "method": {"name": "r²SCAN", "program": "our DFT code", "known_error": "In our tests on 74 crystals, 83 quadrupole couplings of various elements lay typically 10% from the measured ones, and within 25% four times in five, though small ones can be far off."}, "notes": ["The gradients are for atoms at rest. Vzz is the tensor's principal value of largest size. A coupling is the size of eQVzz/h, for the isotope's tabulated quadrupole moment Q (Stone, IAEA, INDC(NDS)-0833, 2021). A site's number counts its element's sites in the structure's order."], "caution": "Some of these results are doubtful; see the notes after them.", "structure": {"cell": {"a": 2.958, "c": 14.382}, "sites": [["Mg", "1a", 0, 0, 0], ["Mg", "2g", 0, 0, 0.2438], ["Nb", "1b", 0, 0, 0.5], ["Pd", "2h", 0.5, 0.5, 0.1218], ["Pd", "2h", 0.5, 0.5, 0.3675]], "relaxed_in": "r²SCAN", "starting_structure": "a calculated one from the Alexandria database"}, "values": {"sites": {"Mg1": {"Vzz_1e21_V_per_m2": -0.39, "asymmetry": 0.0, "isotope": "25Mg", "quadrupole_coupling_size_MHz": 1.9, "highest_NQR_line_MHz": 0.569}, "Mg2": {"Vzz_1e21_V_per_m2": -0.31, "asymmetry": 0.0, "isotope": "25Mg", "quadrupole_coupling_size_MHz": 1.49, "highest_NQR_line_MHz": 0.447}, "Nb": {"Vzz_1e21_V_per_m2": -0.33, "asymmetry": 0.0, "Vzz_axis": "along c", "isotope": "93Nb", "quadrupole_coupling_size_MHz": 2.54, "highest_NQR_line_MHz": 0.423}, "Pd1": {"Vzz_1e21_V_per_m2": 4.85, "asymmetry": 0.0, "isotope": "105Pd", "quadrupole_coupling_size_MHz": 77.4, "highest_NQR_line_MHz": 23.2}, "Pd2": {"Vzz_1e21_V_per_m2": 2.16, "asymmetry": 0.0, "isotope": "105Pd", "quadrupole_coupling_size_MHz": 34.5, "highest_NQR_line_MHz": 10.3}}}, "ground_state": {"method": "r²SCAN", "program": "our DFT code", "energy_above_hull_meV_per_atom": 31, "magnetic_order": "none"}, "notes_on_the_results": {"notes": ["At Nb, a coarser mesh of k-points changes the gradient by 10%.", "By Löwdin's projections, Nb's d orbitals hold 4.27 electrons, and dxy + dx²−y² − (dxz + dyz)/2 − dz² is +0.24, with z along the axis of Vzz. These counts move charge from anions to cations, so they compare only between sites with like neighbours, and to about 0.03 electron. A positive imbalance makes Vzz more positive, but uneven p orbitals, which aren't counted, often outweigh it.", "The gradient at Pd1 and Pd2 is what is left of large parts that cancel. In our repeats of gradients over 0.3 × 10²¹ V/m² that passed our other checks, our DFT code's and VASP's sizes differed by over a quarter at 3 of 36 sites of Pd and 12 of 55 of Pt.", "At Mg1, Mg2, Pd1 and Pd2, a coarser mesh of k-points may change the gradient by up to a quarter, or by 0.04 × 10²¹ V/m² where it is small."]}, "run_times": {"this_property": ["Our DFT code, r²SCAN single point with electric field gradients (8 atoms, 3,136 k-points): 17 s on 16 vCPUs (AMD EPYC).", "Our DFT code, r²SCAN single point with electric field gradients (8 atoms, 1,452 k-points): 27 s on 4 vCPUs (AMD EPYC).", "Our DFT code, r²SCAN single point (8 atoms, 676 k-points): 21 s on 4 vCPUs (AMD EPYC).", "Together these used 7.7 vCPU-minutes."]}}